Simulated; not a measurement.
{"formula": "CaZn2GaGe", "space_group": "Imm2", "property": "Bader charges", "method": {"name": "r²SCAN, with Bader's analysis of the density", "program": "our DFT code", "known_error": "In our tests on over 100 crystals, our DFT code's and VASP's mean charges of an element differed by 0.01 e in the median, and by about 0.3 e at most, in perchlorates, where our DFT code's match a calculation with all the electrons."}, "notes": ["Sites are numbered by element in the order of the structure's list, and are given only where an element's atoms differ by 0.05 e or more.", "A Bader charge is not an oxidation state: in a salt it's usually smaller, and in an alloy it also counts how the atoms share the space.", "Our own script averages the atoms' charges, and gives any maximum of the density on a bond between two like atoms of a non-metal or metalloid to those atoms.", "Electrons between the atoms, as in an electride, count as an atom's unless the density has a maximum there."], "structure": {"cell": {"a": 4.1, "b": 4.186, "c": 10.942}, "sites": [["Ca", "2a", 0, 0, 0], ["Zn", "2a", 0, 0, 0.3839], ["Zn", "2b", 0, 0.5, 0.75], ["Ga", "2b", 0, 0.5, 0.2545], ["Ge", "2a", 0, 0, 0.6076]], "relaxed_in": "r²SCAN", "starting_structure": "a calculated one from the Alexandria database"}, "values": {"mean_charges_e": {"Ca": 1.4, "Zn": -0.17, "Ga": -0.06, "Ge": -0.99}, "charges_of_unlike_sites_e": {"Zn1": -0.33, "Zn2": -0.02}, "mean_basin_volumes_Å3": {"Ca": 14.3, "Zn": 17.8, "Ga": 19.0, "Ge": 25.1}}, "ground_state": {"method": "r²SCAN", "program": "our DFT code", "energy_above_hull_meV_per_atom": 13, "magnetic_order": "none"}, "run_times": {"this_property": ["Our DFT code, r²SCAN single point with Bader charges (5 atoms, 864 k-points): 27 s on 4 vCPUs (AMD EPYC)."]}}